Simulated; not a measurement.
{"material": "amorphous Zr₀.₆Zn₀.₄O₁.₆ on GaN", "family": "amorphous insulators on GaN and silicon carbide", "design": {"channel": "GaN", "host": "Zr", "guest": "Zn", "share": 0.4, "nitrogen": 0}, "what": "one periodic stack of amorphous Zr₀.₆Zn₀.₄O₁.₆ and GaN(0001), with two interfaces", "formula": "Ga120Zn18Zr27H18N120O81", "method": "Quenched from the melt with the learned potential PET-MAD, and partly relaxed in r²SCAN with the channel's inner planes held. The barriers use this stack's line-up, HSE06 edges for the channel, and dielectric-dependent PBE0 edges for the vibrating glass. The channel is two mirrored halves, whose backs are capped with hydrogen and face each other across a gap.", "check_against_measurements": {"summary": "Barriers for holes were compared with 18 photoemission values from three groups, mostly of simple oxides on GaN. A change of insulator within one group's values was 0.63 eV off, against 1.03 eV for predicting no change, but among the metal oxides alone it was hardly better than predicting no change. Barriers for electrons failed the same check (1.6 eV off, no better than no change), and oxynitrides, the interface's own dipole and the other properties are unchecked.", "properties": {"barrier for holes": {"bar": "missed, with an error in a change of 0.63 eV, where 0.5 was allowed and predicting no change gives 1.03", "least_change_taken_as_resolved": "0.65 eV"}}, "failed": {"barrier for electrons": "an error in a change of 1.63 eV, against a bar of 0.50 and 1.60 for predicting no change"}}, "known_limit": "Against 12 measured cases on GaN and SiC, ten of this method's conduction edges were within about 0.8 eV, as often high as low. MgO's was about 3 eV too low, and that of an oxide of Al and Ti 1.5 eV too high. So a change in the barrier for electrons between insulators was no better than predicting none.", "caveats": ["By our own rule, a cell is partly crystallised if its cations' strongest Bragg peak is over half a perfect crystal's. Glassy ones have 0.15 to 0.4 of it, and some lie between.", "The hybrid's gaps of these glasses can miss those of real films by about 2 eV either way. Silica's is 9.9 eV against a measured 8.9 (Afanas'ev and Stesmans, 2000), and MgO's barriers on GaN are 2.3 eV for holes and 0.1 for electrons, against a measured 1.2 and 2.8 (Supardan and colleagues, 2019)."], "against_photoemission": "This very pair wasn't compared. In the check's ZrO₂ on GaN, the insulator's conduction edge over the channel's valence edge is 0.32 eV below one group's measured value, and the barrier for holes is 0.75 eV above one group's measured value. This design may miss by another amount.", "quench_ps": 13.8, "partly_crystallised": false, "strongest_bragg_peak_of_the_cations": 0.317, "barriers_ev": {"electrons": 1.215, "holes": 0.918}, "r2scan_gap_at_one_k_point_ev": 2.242, "largest_force_left_ev_angstrom": 0.111, "structure_from_learned_potential": {"lattice_angstrom": [[9.567, 5.524, 0.0], [-9.567, 5.524, 0.0], [0.0, 0.0, 46.685]], "sites_fractional": [["Ga", 0.9964, 0.4959, 0.601], ["Ga", 0.1634, 0.8282, 0.603], ["Ga", 0.9985, 0.9974, 0.6011], ["Ga", 0.1663, 0.3321, 0.5999], ["Ga", 0.3329, 0.6673, 0.6009], ["Ga", 0.3287, 0.1609, 0.6003], ["Ga", 0.4975, 0.499, 0.6014], ["Ga", 0.6657, 0.8322, 0.6017], ["Ga", 0.4969, 0.9959, 0.5995], ["Ga", 0.6631, 0.3305, 0.6005], ["Ga", 0.8292, 0.6616, 0.6008], ["Ga", 0.835, 0.1658, 0.6], ["N", 0.1638, 0.6627, 0.5877], ["N", 0.3287, 0.9939, 0.5873], ["N", 0.1631, 0.1639, 0.5867], ["N", 0.3325, 0.4998, 0.5873], ["N", 0.5006, 0.8306, 0.5866], ["N", 0.4972, 0.3318, 0.5874], ["N", 0.6644, 0.6651, 0.5876], ["N", 0.8319, 0.9972, 0.5874], ["N", 0.666, 0.1654, 0.5871], ["N", 0.8302, 0.4965, 0.5871], ["N", 0.9968, 0.8293, 0.5879], ["N", 1.0, 0.3326, 0.5866], ["Ga", 0.1663, 0.6664, 0.5459], ["Ga", 0.3321, 0.9987, 0.5456], ["Ga", 0.166, 0.1661, 0.5453], ["Ga", 0.3336, 0.5003, 0.5455], ["Ga", 0.5004, 0.8328, 0.5452], ["Ga", 0.4997, 0.3333, 0.5456], ["Ga", 0.6664, 0.6667, 0.5457], ["Ga", 0.833, 0.9992, 0.5456], ["Ga", 0.6668, 0.1668, 0.5454], ["Ga", 0.8332, 0.4996, 0.5454], ["Ga", 0.0001, 0.8329, 0.5459], ["Ga", 0.0001, 0.3336, 0.5451], ["N", 0.0, 0.5, 0.5317], ["N", 0.1667, 0.8333, 0.5317], ["N", 0.0, 0.0, 0.5317], ["N", 0.1667, 0.3333, 0.5317], ["N", 0.3333, 0.6667, 0.5317], ["N", 0.3333, 0.1667, 0.5317], ["N", 0.5, 0.5, 0.5317], ["N", 0.6667, 0.8333, 0.5317], ["N", 0.5, 0.0, 0.5317], ["N", 0.6667, 0.3333, 0.5317], ["N", 0.8333, 0.6667, 0.5317], ["N", 0.8333, 0.1667, 0.5317], ["Ga", 0.0, 0.5, 0.4897], ["Ga", 0.1667, 0.8333, 0.4897], ["Ga", 0.0, 0.0, 0.4897], ["Ga", 0.1667, 0.3333, 0.4897], ["Ga", 0.3333, 0.6667, 0.4897], ["Ga", 0.3333, 0.1667, 0.4897], ["Ga", 0.5, 0.5, 0.4897], ["Ga", 0.6667, 0.8333, 0.4897], ["Ga", 0.5, 0.0, 0.4897], ["Ga", 0.6667, 0.3333, 0.4897], ["Ga", 0.8333, 0.6667, 0.4897], ["Ga", 0.8333, 0.1667, 0.4897], ["N", 0.1667, 0.6667, 0.476], ["N", 0.3333, 1.0, 0.476], ["N", 0.1667, 0.1667, 0.476], ["N", 0.3333, 0.5, 0.476], ["N", 0.5, 0.8333, 0.476], ["N", 0.5, 0.3333, 0.476], ["N", 0.6667, 0.6667, 0.476], ["N", 0.8333, 1.0, 0.476], ["N", 0.6667, 0.1667, 0.476], ["N", 0.8333, 0.5, 0.476], ["N", 0.0, 0.8333, 0.476], ["N", 1.0, 0.3333, 0.476], ["Ga", 0.1667, 0.6667, 0.4341], ["Ga", 0.3333, 1.0, 0.4341], ["Ga", 0.1667, 0.1667, 0.4341], ["Ga", 0.3333, 0.5, 0.4341], ["Ga", 0.5, 0.8333, 0.4341], ["Ga", 0.5, 0.3333, 0.4341], ["Ga", 0.6667, 0.6667, 0.4341], ["Ga", 0.8333, 1.0, 0.4341], ["Ga", 0.6667, 0.1667, 0.4341], ["Ga", 0.8333, 0.5, 0.4341], ["Ga", 0.0, 0.8333, 0.4341], ["Ga", 1.0, 0.3333, 0.4341], ["N", 0.0, 0.5, 0.4204], ["N", 0.1667, 0.8333, 0.4204], ["N", 0.0, 0.0, 0.4204], ["N", 0.1667, 0.3333, 0.4204], ["N", 0.3333, 0.6667, 0.4204], ["N", 0.3333, 0.1667, 0.4204], ["N", 0.5, 0.5, 0.4204], ["N", 0.6667, 0.8333, 0.4204], ["N", 0.5, 0.0, 0.4204], ["N", 0.6667, 0.3333, 0.4204], ["N", 0.8333, 0.6667, 0.4204], ["N", 0.8333, 0.1667, 0.4204], ["Ga", 0.0, 0.5, 0.3785], ["Ga", 0.1667, 0.8333, 0.3785], ["Ga", 0.0, 0.0, 0.3785], ["Ga", 0.1667, 0.3333, 0.3785], ["Ga", 0.3333, 0.6667, 0.3785], ["Ga", 0.3333, 0.1667, 0.3785], ["Ga", 0.5, 0.5, 0.3785], ["Ga", 0.6667, 0.8333, 0.3785], ["Ga", 0.5, 0.0, 0.3785], ["Ga", 0.6667, 0.3333, 0.3785], ["Ga", 0.8333, 0.6667, 0.3785], ["Ga", 0.8333, 0.1667, 0.3785], ["N", 0.1667, 0.6667, 0.3648], ["N", 0.3333, 1.0, 0.3648], ["N", 0.1667, 0.1667, 0.3648], ["N", 0.3333, 0.5, 0.3648], ["N", 0.5, 0.8333, 0.3648], ["N", 0.5, 0.3333, 0.3648], ["N", 0.6667, 0.6667, 0.3648], ["N", 0.8333, 1.0, 0.3648], ["N", 0.6667, 0.1667, 0.3648], ["N", 0.8333, 0.5, 0.3648], ["N", 0.0, 0.8333, 0.3648], ["N", 1.0, 0.3333, 0.3648], ["H", 0.3333, 1.0, 0.3429], ["H", 0.1667, 0.1667, 0.3429], ["H", 0.3333, 0.5, 0.3429], ["H", 0.5, 0.8333, 0.3429], ["H", 0.6667, 0.6667, 0.3429], ["H", 0.6667, 0.1667, 0.3429], ["H", 0.8333, 0.5, 0.3429], ["H", 0.0, 0.8333, 0.3429], ["H", 1.0, 0.3333, 0.3429], ["Ga", 0.0048, 0.504, 0.9981], ["Ga", 0.1717, 0.8365, 0.9988], ["Ga", 0.0033, 0.0039, 0.0012], ["Ga", 0.1702, 0.3419, 0.0001], ["Ga", 0.3394, 0.672, 0.9987], ["Ga", 0.3366, 0.1697, 0.0074], ["Ga", 0.5024, 0.5026, 0.0004], ["Ga", 0.672, 0.8365, 0.0004], ["Ga", 0.5092, 0.004, 0.9993], ["Ga", 0.6726, 0.3361, 0.0004], ["Ga", 0.8398, 0.669, 0.0003], ["Ga", 0.8395, 0.1714, 0.0011], ["N", 0.1718, 0.6708, 0.0129], ["N", 0.339, 0.0027, 0.013], ["N", 0.1713, 0.1741, 0.0142], ["N", 0.339, 0.5062, 0.0138], ["N", 0.5045, 0.8365, 0.0139], ["N", 0.5034, 0.3369, 0.0144], ["N", 0.6713, 0.6679, 0.0133], ["N", 0.8374, 0.0026, 0.0146], ["N", 0.67, 0.1699, 0.0141], ["N", 0.8396, 0.5029, 0.0139], ["N", 0.0065, 0.8376, 0.0134], ["N", 0.0042, 0.3391, 0.0139], ["Ga", 0.1672, 0.6665, 0.0548], ["Ga", 0.334, 0.998, 0.056], ["Ga", 0.1657, 0.168, 0.0565], ["Ga", 0.3342, 0.5015, 0.0554], ["Ga", 0.5003, 0.8331, 0.0554], ["Ga", 0.5022, 0.3356, 0.0565], ["Ga", 0.6677, 0.6673, 0.0554], ["Ga", 0.8332, 0.0001, 0.0559], ["Ga", 0.6669, 0.1668, 0.0556], ["Ga", 0.8352, 0.5006, 0.0554], ["Ga", 0.0009, 0.8333, 0.0554], ["Ga", 0.0004, 0.3346, 0.0555], ["N", 0.0, 0.5, 0.0693], ["N", 0.1667, 0.8333, 0.0693], ["N", 0.0, 0.0, 0.0693], ["N", 0.1667, 0.3333, 0.0693], ["N", 0.3333, 0.6667, 0.0693], ["N", 0.3333, 0.1667, 0.0693], ["N", 0.5, 0.5, 0.0693], ["N", 0.6667, 0.8333, 0.0693], ["N", 0.5, 0.0, 0.0693], ["N", 0.6667, 0.3333, 0.0693], ["N", 0.8333, 0.6667, 0.0693], ["N", 0.8333, 0.1667, 0.0693], ["Ga", 0.0, 0.5, 0.1113], ["Ga", 0.1667, 0.8333, 0.1113], ["Ga", 0.0, 0.0, 0.1113], ["Ga", 0.1667, 0.3333, 0.1113], ["Ga", 0.3333, 0.6667, 0.1113], ["Ga", 0.3333, 0.1667, 0.1113], ["Ga", 0.5, 0.5, 0.1113], ["Ga", 0.6667, 0.8333, 0.1113], ["Ga", 0.5, 0.0, 0.1113], ["Ga", 0.6667, 0.3333, 0.1113], ["Ga", 0.8333, 0.6667, 0.1113], ["Ga", 0.8333, 0.1667, 0.1113], ["N", 0.1667, 0.6667, 0.125], ["N", 0.3333, 1.0, 0.125], ["N", 0.1667, 0.1667, 0.125], ["N", 0.3333, 0.5, 0.125], ["N", 0.5, 0.8333, 0.125], ["N", 0.5, 0.3333, 0.125], ["N", 0.6667, 0.6667, 0.125], ["N", 0.8333, 1.0, 0.125], ["N", 0.6667, 0.1667, 0.125], ["N", 0.8333, 0.5, 0.125], ["N", 0.0, 0.8333, 0.125], ["N", 1.0, 0.3333, 0.125], ["Ga", 0.1667, 0.6667, 0.1669], ["Ga", 0.3333, 1.0, 0.1669], ["Ga", 0.1667, 0.1667, 0.1669], ["Ga", 0.3333, 0.5, 0.1669], ["Ga", 0.5, 0.8333, 0.1669], ["Ga", 0.5, 0.3333, 0.1669], ["Ga", 0.6667, 0.6667, 0.1669], ["Ga", 0.8333, 1.0, 0.1669], ["Ga", 0.6667, 0.1667, 0.1669], ["Ga", 0.8333, 0.5, 0.1669], ["Ga", 0.0, 0.8333, 0.1669], ["Ga", 1.0, 0.3333, 0.1669], ["N", 0.0, 0.5, 0.1806], ["N", 0.1667, 0.8333, 0.1806], ["N", 0.0, 0.0, 0.1806], ["N", 0.1667, 0.3333, 0.1806], ["N", 0.3333, 0.6667, 0.1806], ["N", 0.3333, 0.1667, 0.1806], ["N", 0.5, 0.5, 0.1806], ["N", 0.6667, 0.8333, 0.1806], ["N", 0.5, 0.0, 0.1806], ["N", 0.6667, 0.3333, 0.1806], ["N", 0.8333, 0.6667, 0.1806], ["N", 0.8333, 0.1667, 0.1806], ["Ga", 0.0, 0.5, 0.2225], ["Ga", 0.1667, 0.8333, 0.2225], ["Ga", 0.0, 0.0, 0.2225], ["Ga", 0.1667, 0.3333, 0.2225], ["Ga", 0.3333, 0.6667, 0.2225], ["Ga", 0.3333, 0.1667, 0.2225], ["Ga", 0.5, 0.5, 0.2225], ["Ga", 0.6667, 0.8333, 0.2225], ["Ga", 0.5, 0.0, 0.2225], ["Ga", 0.6667, 0.3333, 0.2225], ["Ga", 0.8333, 0.6667, 0.2225], ["Ga", 0.8333, 0.1667, 0.2225], ["N", 0.1667, 0.6667, 0.2362], ["N", 0.3333, 1.0, 0.2362], ["N", 0.1667, 0.1667, 0.2362], ["N", 0.3333, 0.5, 0.2362], ["N", 0.5, 0.8333, 0.2362], ["N", 0.5, 0.3333, 0.2362], ["N", 0.6667, 0.6667, 0.2362], ["N", 0.8333, 1.0, 0.2362], ["N", 0.6667, 0.1667, 0.2362], ["N", 0.8333, 0.5, 0.2362], ["N", 0.0, 0.8333, 0.2362], ["N", 1.0, 0.3333, 0.2362], ["H", 0.3333, 1.0, 0.2581], ["H", 0.1667, 0.1667, 0.2581], ["H", 0.3333, 0.5, 0.2581], ["H", 0.5, 0.8333, 0.2581], ["H", 0.6667, 0.6667, 0.2581], ["H", 0.6667, 0.1667, 0.2581], ["H", 0.8333, 0.5, 0.2581], ["H", 0.0, 0.8333, 0.2581], ["H", 1.0, 0.3333, 0.2581], ["Zr", 0.1073, 0.8908, 0.8423], ["O", 0.8565, 0.0027, 0.9099], ["Zn", 0.2555, 0.6903, 0.8469], ["O", 0.7477, 0.513, 0.856], ["Zn", 0.6675, 0.1563, 0.6541], ["O", 0.6252, 0.7005, 0.8542], ["O", 0.3346, 0.837, 0.6906], ["Zn", 0.4752, 0.3187, 0.6565], ["O", 0.5647, 0.1856, 0.8642], ["O", 0.3211, 0.1602, 0.6391], ["O", 0.8455, 0.1688, 0.6396], ["O", 0.9619, 0.6656, 0.7506], ["Zr", 0.3539, 0.8477, 0.9334], ["Zr", 0.4027, 0.1802, 0.8887], ["Zr", 0.3294, 0.9808, 0.7165], ["Zr", 0.4253, 0.9964, 0.7808], ["Zr", 0.106, 0.7411, 0.783], ["O", 0.718, 0.1534, 0.904], ["Zn", 0.5158, 0.6795, 0.9403], ["O", 0.4626, 0.8489, 0.8458], ["O", 0.6689, 0.0163, 0.6855], ["O", 0.1903, 0.3354, 0.8028], ["Zr", 0.788, 0.2881, 0.809], ["O", 0.999, 0.995, 0.6411], ["O", 0.6724, 0.841, 0.9609], ["O", 0.6838, 0.3249, 0.7385], ["O", 0.5125, 0.9882, 0.6382], ["Zr", 0.2214, 0.2379, 0.8351], ["O", 0.0286, 0.0307, 0.9632], ["O", 0.3449, 0.2927, 0.6914], ["O", 0.3852, 0.348, 0.8658], ["O", 0.2466, 0.9192, 0.8069], ["Zn", 0.963, 0.2104, 0.7655], ["O", 0.7504, 0.0253, 0.8586], ["Zr", 0.9125, 0.2001, 0.885], ["O", 0.1677, 0.5065, 0.6826], ["O", 0.0776, 0.2527, 0.9119], ["O", 0.6591, 0.3561, 0.9626], ["Zn", 0.1733, 0.1706, 0.6583], ["O", 0.8446, 0.5475, 0.9112], ["Zn", 0.9944, 0.828, 0.6586], ["O", 0.2869, 0.1855, 0.9239], ["O", 0.7295, 0.8382, 0.8056], ["Zn", 0.3251, 0.3636, 0.9389], ["O", 0.9828, 0.6401, 0.6879], ["O", 0.846, 0.8037, 0.6889], ["O", 0.6531, 0.4834, 0.6891], ["O", 0.8456, 0.3146, 0.8494], ["O", 0.0754, 0.0457, 0.8151], ["O", 0.1887, 0.8429, 0.9587], ["Zr", 0.012, 0.3326, 0.6679], ["Zr", 0.825, 0.4845, 0.6681], ["O", 0.5017, 0.5006, 0.96], ["Zr", 0.0667, 0.062, 0.9241], ["O", 0.3342, 0.5168, 0.912], ["O", 0.5677, 0.5487, 0.8085], ["O", 0.506, 0.8668, 0.7897], ["Zn", 0.2323, 0.1702, 0.774], ["Zn", 0.0911, 0.1002, 0.7148], ["O", 0.5033, 0.1533, 0.6977], ["O", 0.5061, 0.437, 0.7526], ["O", 0.8363, 0.1274, 0.8017], ["O", 0.1781, 0.6741, 0.9157], ["Zn", 0.6935, 0.9672, 0.775], ["Zn", 0.8052, 0.8075, 0.8933], ["Zr", 0.6641, 0.6655, 0.6698], ["O", 0.1682, 0.3373, 0.6397], ["O", 0.4953, 0.5017, 0.6416], ["Zn", 0.1333, 0.458, 0.7965], ["O", 0.3508, 0.5787, 0.847], ["Zr", 0.6821, 0.152, 0.7189], ["O", 0.789, 0.0943, 0.7446], ["Zn", 0.9701, 0.7653, 0.7159], ["Zn", 0.8424, 0.4731, 0.7554], ["O", 0.3556, 0.6884, 0.959], ["Zr", 0.7052, 0.0148, 0.9383], ["Zr", 0.5616, 0.0015, 0.8754], ["O", 0.2523, 0.8599, 0.7537], ["O", 0.6327, 0.6465, 0.9099], ["Zr", 0.4978, 0.3243, 0.7186], ["O", 0.673, 0.8295, 0.6424], ["O", 0.1355, 0.7993, 0.6415], ["O", 0.5048, 0.6764, 0.6864], ["O", 0.3469, 0.684, 0.6402], ["O", 0.9595, 0.3957, 0.8994], ["O", 0.0225, 0.5222, 0.9585], ["O", 0.8508, 0.6623, 0.9607], ["Zr", 0.4626, 0.5456, 0.8782], ["O", 0.5865, 0.1822, 0.7962], ["O", 0.0916, 0.1631, 0.7515], ["Zr", 0.5201, 0.7309, 0.8211], ["O", 0.2255, 0.078, 0.8636], ["O", 0.6526, 0.3205, 0.641], ["O", 0.1353, 0.955, 0.7078], ["O", 0.1818, 0.3733, 0.9615], ["O", 0.0124, 0.1608, 0.6855], ["O", 0.9644, 0.7427, 0.8107], ["Zr", 0.5446, 0.3729, 0.7881], ["Zr", 0.8817, 0.0061, 0.8295], ["O", 0.5113, 0.0086, 0.7411], ["O", 0.8328, 0.1651, 0.9625], ["Zr", 0.7641, 0.6485, 0.8276], ["O", 0.5164, 0.9926, 0.9597], ["O", 0.8972, 0.8449, 0.8541], ["O", 0.1881, 0.6402, 0.8037], ["O", 0.3745, 0.1485, 0.7496], ["O", 0.8309, 0.3164, 0.6884], ["O", 0.3896, 0.9945, 0.9011], ["O", 0.809, 0.6379, 0.6408], ["Zn", 0.842, 0.0053, 0.6627], ["O", 0.0289, 0.1866, 0.8531], ["Zr", 0.0151, 0.6986, 0.9321], ["Zr", 0.6756, 0.5029, 0.9376], ["Zr", 0.4927, 0.8419, 0.668], ["O", 0.1426, 0.7563, 0.8597], ["O", 0.9458, 0.3822, 0.7777], ["Zr", 0.7589, 0.3773, 0.8828], ["Zr", 0.1233, 0.4645, 0.9286], ["Zn", 0.3328, 0.516, 0.6623], ["O", 0.0058, 0.8585, 0.9117], ["Zn", 0.1675, 0.6796, 0.6686], ["O", 0.5283, 0.8641, 0.9105], ["O", 0.9667, 0.467, 0.6404], ["O", 0.7567, 0.4606, 0.7981], ["O", 0.3631, 0.2319, 0.8063], ["O", 0.5801, 0.3562, 0.9054]]}, "structure_after_r2scan": {"lattice_angstrom": [[9.567, 5.524, 0.0], [-9.567, 5.524, 0.0], [0.0, 0.0, 46.685]], "sites_fractional": [["Ga", 0.9985, 0.4955, 0.6008], ["Ga", 0.1667, 0.8262, 0.602], ["Ga", 0.0022, 0.998, 0.601], ["Ga", 0.1671, 0.3321, 0.6002], ["Ga", 0.3349, 0.6659, 0.602], ["Ga", 0.3287, 0.1606, 0.601], ["Ga", 0.5008, 0.5025, 0.6016], ["Ga", 0.6684, 0.8332, 0.6018], ["Ga", 0.4989, 0.9957, 0.5998], ["Ga", 0.6651, 0.331, 0.6003], ["Ga", 0.8324, 0.664, 0.6017], ["Ga", 0.8358, 0.1666, 0.5999], ["N", 0.1665, 0.661, 0.5876], ["N", 0.3314, 0.9953, 0.5873], ["N", 0.1655, 0.1649, 0.5867], ["N", 0.3342, 0.4998, 0.5875], ["N", 0.502, 0.83, 0.587], ["N", 0.4979, 0.3321, 0.5879], ["N", 0.6682, 0.6673, 0.5876], ["N", 0.8346, 0.9981, 0.5876], ["N", 0.6672, 0.1656, 0.587], ["N", 0.8326, 0.4982, 0.5874], ["N", 0.0, 0.8295, 0.588], ["N", 0.001, 0.3322, 0.5865], ["Ga", 0.167, 0.666, 0.5458], ["Ga", 0.3328, 0.9993, 0.5456], ["Ga", 0.1664, 0.1665, 0.5453], ["Ga", 0.3336, 0.5004, 0.5457], ["Ga", 0.5003, 0.8324, 0.5455], ["Ga", 0.4995, 0.3334, 0.5458], ["Ga", 0.667, 0.667, 0.5458], ["Ga", 0.8334, 0.9994, 0.5457], ["Ga", 0.6668, 0.1667, 0.5453], ["Ga", 0.8335, 0.5002, 0.5456], ["Ga", 1.0, 0.8326, 0.546], ["Ga", 0.0004, 0.3336, 0.5451], ["N", 0.0, 0.5, 0.5317], ["N", 0.1667, 0.8333, 0.5317], ["N", 0.0, 0.0, 0.5317], ["N", 0.1667, 0.3333, 0.5317], ["N", 0.3333, 0.6667, 0.5317], ["N", 0.3333, 0.1667, 0.5317], ["N", 0.5, 0.5, 0.5317], ["N", 0.6667, 0.8333, 0.5317], ["N", 0.5, 0.0, 0.5317], ["N", 0.6667, 0.3333, 0.5317], ["N", 0.8333, 0.6667, 0.5317], ["N", 0.8333, 0.1667, 0.5317], ["Ga", 0.0, 0.5, 0.4897], ["Ga", 0.1667, 0.8333, 0.4897], ["Ga", 0.0, 0.0, 0.4897], ["Ga", 0.1667, 0.3333, 0.4897], ["Ga", 0.3333, 0.6667, 0.4897], ["Ga", 0.3333, 0.1667, 0.4897], ["Ga", 0.5, 0.5, 0.4897], ["Ga", 0.6667, 0.8333, 0.4897], ["Ga", 0.5, 0.0, 0.4897], ["Ga", 0.6667, 0.3333, 0.4897], ["Ga", 0.8333, 0.6667, 0.4897], ["Ga", 0.8333, 0.1667, 0.4897], ["N", 0.1667, 0.6667, 0.476], ["N", 0.3333, 1.0, 0.476], ["N", 0.1667, 0.1667, 0.476], ["N", 0.3333, 0.5, 0.476], ["N", 0.5, 0.8333, 0.476], ["N", 0.5, 0.3333, 0.476], ["N", 0.6667, 0.6667, 0.476], ["N", 0.8333, 1.0, 0.476], ["N", 0.6667, 0.1667, 0.476], ["N", 0.8333, 0.5, 0.476], ["N", 0.0, 0.8333, 0.476], ["N", 1.0, 0.3333, 0.476], ["Ga", 0.1667, 0.6667, 0.4341], ["Ga", 0.3333, 1.0, 0.4341], ["Ga", 0.1667, 0.1667, 0.4341], ["Ga", 0.3333, 0.5, 0.4341], ["Ga", 0.5, 0.8333, 0.4341], ["Ga", 0.5, 0.3333, 0.4341], ["Ga", 0.6667, 0.6667, 0.4341], ["Ga", 0.8333, 1.0, 0.4341], ["Ga", 0.6667, 0.1667, 0.4341], ["Ga", 0.8333, 0.5, 0.4341], ["Ga", 0.0, 0.8333, 0.4341], ["Ga", 1.0, 0.3333, 0.4341], ["N", 0.0, 0.5, 0.4204], ["N", 0.1667, 0.8333, 0.4204], ["N", 0.0, 0.0, 0.4204], ["N", 0.1667, 0.3333, 0.4204], ["N", 0.3333, 0.6667, 0.4204], ["N", 0.3333, 0.1667, 0.4204], ["N", 0.5, 0.5, 0.4204], ["N", 0.6667, 0.8333, 0.4204], ["N", 0.5, 0.0, 0.4204], ["N", 0.6667, 0.3333, 0.4204], ["N", 0.8333, 0.6667, 0.4204], ["N", 0.8333, 0.1667, 0.4204], ["Ga", 0.0, 0.5, 0.3785], ["Ga", 0.1667, 0.8333, 0.3785], ["Ga", 0.0, 0.0, 0.3785], ["Ga", 0.1667, 0.3333, 0.3785], ["Ga", 0.3333, 0.6667, 0.3785], ["Ga", 0.3333, 0.1667, 0.3785], ["Ga", 0.5, 0.5, 0.3785], ["Ga", 0.6667, 0.8333, 0.3785], ["Ga", 0.5, 0.0, 0.3785], ["Ga", 0.6667, 0.3333, 0.3785], ["Ga", 0.8333, 0.6667, 0.3785], ["Ga", 0.8333, 0.1667, 0.3785], ["N", 0.1667, 0.6667, 0.3648], ["N", 0.3333, 1.0, 0.3648], ["N", 0.1667, 0.1667, 0.3648], ["N", 0.3333, 0.5, 0.3648], ["N", 0.5, 0.8333, 0.3648], ["N", 0.5, 0.3333, 0.3648], ["N", 0.6667, 0.6667, 0.3648], ["N", 0.8333, 1.0, 0.3648], ["N", 0.6667, 0.1667, 0.3648], ["N", 0.8333, 0.5, 0.3648], ["N", 0.0, 0.8333, 0.3648], ["N", 1.0, 0.3333, 0.3648], ["H", 0.3333, 1.0, 0.3429], ["H", 0.1667, 0.1667, 0.3429], ["H", 0.3333, 0.5, 0.3429], ["H", 0.5, 0.8333, 0.3429], ["H", 0.6667, 0.6667, 0.3429], ["H", 0.6667, 0.1667, 0.3429], ["H", 0.8333, 0.5, 0.3429], ["H", 0.0, 0.8333, 0.3429], ["H", 1.0, 0.3333, 0.3429], ["Ga", 0.9997, 0.502, 0.9979], ["Ga", 0.1656, 0.8342, 0.9986], ["Ga", 0.9991, 0.0024, 0.001], ["Ga", 0.1652, 0.3406, 0.9997], ["Ga", 0.3347, 0.6708, 0.9984], ["Ga", 0.3331, 0.1688, 0.007], ["Ga", 0.4966, 0.5009, 0.0001], ["Ga", 0.667, 0.835, 0.9997], ["Ga", 0.5034, 0.002, 0.9991], ["Ga", 0.6676, 0.3351, 0.9999], ["Ga", 0.8339, 0.667, 0.9999], ["Ga", 0.8341, 0.1693, 0.0007], ["N", 0.1672, 0.669, 0.0128], ["N", 0.3337, 0.0007, 0.0129], ["N", 0.1674, 0.1728, 0.0139], ["N", 0.3339, 0.5048, 0.0137], ["N", 0.5004, 0.8354, 0.0139], ["N", 0.4993, 0.3362, 0.0144], ["N", 0.6663, 0.6666, 0.0131], ["N", 0.833, 0.0008, 0.0143], ["N", 0.6652, 0.1686, 0.0139], ["N", 0.835, 0.5015, 0.0137], ["N", 0.001, 0.8352, 0.0133], ["N", 0.9991, 0.337, 0.0137], ["Ga", 0.1667, 0.6662, 0.0547], ["Ga", 0.3335, 0.9979, 0.0559], ["Ga", 0.1652, 0.168, 0.0563], ["Ga", 0.3335, 0.5013, 0.0553], ["Ga", 0.4998, 0.833, 0.0552], ["Ga", 0.5019, 0.3356, 0.0564], ["Ga", 0.667, 0.6671, 0.0552], ["Ga", 0.8325, 0.9998, 0.0557], ["Ga", 0.6664, 0.1668, 0.0554], ["Ga", 0.8345, 0.5004, 0.0552], ["Ga", 0.0001, 0.833, 0.0552], ["Ga", 0.9996, 0.3345, 0.0553], ["N", 0.0, 0.5, 0.0693], ["N", 0.1667, 0.8333, 0.0693], ["N", 0.0, 0.0, 0.0693], ["N", 0.1667, 0.3333, 0.0693], ["N", 0.3333, 0.6667, 0.0693], ["N", 0.3333, 0.1667, 0.0693], ["N", 0.5, 0.5, 0.0693], ["N", 0.6667, 0.8333, 0.0693], ["N", 0.5, 0.0, 0.0693], ["N", 0.6667, 0.3333, 0.0693], ["N", 0.8333, 0.6667, 0.0693], ["N", 0.8333, 0.1667, 0.0693], ["Ga", 0.0, 0.5, 0.1113], ["Ga", 0.1667, 0.8333, 0.1113], ["Ga", 0.0, 0.0, 0.1113], ["Ga", 0.1667, 0.3333, 0.1113], ["Ga", 0.3333, 0.6667, 0.1113], ["Ga", 0.3333, 0.1667, 0.1113], ["Ga", 0.5, 0.5, 0.1113], ["Ga", 0.6667, 0.8333, 0.1113], ["Ga", 0.5, 0.0, 0.1113], ["Ga", 0.6667, 0.3333, 0.1113], ["Ga", 0.8333, 0.6667, 0.1113], ["Ga", 0.8333, 0.1667, 0.1113], ["N", 0.1667, 0.6667, 0.125], ["N", 0.3333, 1.0, 0.125], ["N", 0.1667, 0.1667, 0.125], ["N", 0.3333, 0.5, 0.125], ["N", 0.5, 0.8333, 0.125], ["N", 0.5, 0.3333, 0.125], ["N", 0.6667, 0.6667, 0.125], ["N", 0.8333, 1.0, 0.125], ["N", 0.6667, 0.1667, 0.125], ["N", 0.8333, 0.5, 0.125], ["N", 0.0, 0.8333, 0.125], ["N", 1.0, 0.3333, 0.125], ["Ga", 0.1667, 0.6667, 0.1669], ["Ga", 0.3333, 1.0, 0.1669], ["Ga", 0.1667, 0.1667, 0.1669], ["Ga", 0.3333, 0.5, 0.1669], ["Ga", 0.5, 0.8333, 0.1669], ["Ga", 0.5, 0.3333, 0.1669], ["Ga", 0.6667, 0.6667, 0.1669], ["Ga", 0.8333, 1.0, 0.1669], ["Ga", 0.6667, 0.1667, 0.1669], ["Ga", 0.8333, 0.5, 0.1669], ["Ga", 0.0, 0.8333, 0.1669], ["Ga", 1.0, 0.3333, 0.1669], ["N", 0.0, 0.5, 0.1806], ["N", 0.1667, 0.8333, 0.1806], ["N", 0.0, 0.0, 0.1806], ["N", 0.1667, 0.3333, 0.1806], ["N", 0.3333, 0.6667, 0.1806], ["N", 0.3333, 0.1667, 0.1806], ["N", 0.5, 0.5, 0.1806], ["N", 0.6667, 0.8333, 0.1806], ["N", 0.5, 0.0, 0.1806], ["N", 0.6667, 0.3333, 0.1806], ["N", 0.8333, 0.6667, 0.1806], ["N", 0.8333, 0.1667, 0.1806], ["Ga", 0.0, 0.5, 0.2225], ["Ga", 0.1667, 0.8333, 0.2225], ["Ga", 0.0, 0.0, 0.2225], ["Ga", 0.1667, 0.3333, 0.2225], ["Ga", 0.3333, 0.6667, 0.2225], ["Ga", 0.3333, 0.1667, 0.2225], ["Ga", 0.5, 0.5, 0.2225], ["Ga", 0.6667, 0.8333, 0.2225], ["Ga", 0.5, 0.0, 0.2225], ["Ga", 0.6667, 0.3333, 0.2225], ["Ga", 0.8333, 0.6667, 0.2225], ["Ga", 0.8333, 0.1667, 0.2225], ["N", 0.1667, 0.6667, 0.2362], ["N", 0.3333, 1.0, 0.2362], ["N", 0.1667, 0.1667, 0.2362], ["N", 0.3333, 0.5, 0.2362], ["N", 0.5, 0.8333, 0.2362], ["N", 0.5, 0.3333, 0.2362], ["N", 0.6667, 0.6667, 0.2362], ["N", 0.8333, 1.0, 0.2362], ["N", 0.6667, 0.1667, 0.2362], ["N", 0.8333, 0.5, 0.2362], ["N", 0.0, 0.8333, 0.2362], ["N", 1.0, 0.3333, 0.2362], ["H", 0.3333, 1.0, 0.2581], ["H", 0.1667, 0.1667, 0.2581], ["H", 0.3333, 0.5, 0.2581], ["H", 0.5, 0.8333, 0.2581], ["H", 0.6667, 0.6667, 0.2581], ["H", 0.6667, 0.1667, 0.2581], ["H", 0.8333, 0.5, 0.2581], ["H", 0.0, 0.8333, 0.2581], ["H", 1.0, 0.3333, 0.2581], ["Zr", 0.0838, 0.8782, 0.8425], ["O", 0.8394, 0.9966, 0.9098], ["Zn", 0.2413, 0.6882, 0.8451], ["O", 0.7247, 0.5051, 0.8559], ["Zn", 0.6653, 0.158, 0.6555], ["O", 0.602, 0.688, 0.853], ["O", 0.3379, 0.8402, 0.6914], ["Zn", 0.4816, 0.3254, 0.6532], ["O", 0.5447, 0.1769, 0.8636], ["O", 0.3168, 0.1572, 0.6402], ["O", 0.8435, 0.1706, 0.6396], ["O", 0.9529, 0.6665, 0.7502], ["Zr", 0.3377, 0.843, 0.933], ["Zr", 0.3826, 0.174, 0.8869], ["Zr", 0.3311, 0.9901, 0.7156], ["Zr", 0.4144, 0.9806, 0.782], ["Zr", 0.093, 0.7413, 0.7825], ["O", 0.6989, 0.1474, 0.9039], ["Zn", 0.5019, 0.6772, 0.9389], ["O", 0.4461, 0.8426, 0.8445], ["O", 0.6615, 0.0205, 0.6871], ["O", 0.1201, 0.2963, 0.7976], ["Zr", 0.7628, 0.2787, 0.809], ["O", 0.0089, 0.9996, 0.6409], ["O", 0.6599, 0.8381, 0.9604], ["O", 0.6731, 0.3269, 0.7391], ["O", 0.5151, 0.9885, 0.6384], ["Zr", 0.1923, 0.2219, 0.8316], ["O", 0.0207, 0.0256, 0.9629], ["O", 0.3622, 0.3344, 0.6866], ["O", 0.3618, 0.3364, 0.8625], ["O", 0.2313, 0.9135, 0.8077], ["Zn", 0.9579, 0.1819, 0.7705], ["O", 0.7303, 0.0154, 0.8599], ["Zr", 0.894, 0.1957, 0.8845], ["O", 0.1728, 0.501, 0.6839], ["O", 0.0565, 0.2467, 0.9121], ["O", 0.6465, 0.3523, 0.9623], ["Zn", 0.1848, 0.1912, 0.662], ["O", 0.827, 0.5422, 0.9109], ["Zn", 0.093, 0.9049, 0.66], ["O", 0.2682, 0.1814, 0.9222], ["O", 0.7126, 0.8264, 0.8053], ["Zn", 0.3109, 0.3595, 0.9381], ["O", 0.9919, 0.6353, 0.6881], ["O", 0.8438, 0.8235, 0.6959], ["O", 0.6689, 0.4991, 0.6897], ["O", 0.8239, 0.3055, 0.8495], ["O", 0.0469, 0.0289, 0.8159], ["O", 0.174, 0.8365, 0.9587], ["Zr", 0.0127, 0.3327, 0.6685], ["Zr", 0.8322, 0.4923, 0.6671], ["O", 0.4873, 0.4958, 0.9598], ["Zr", 0.049, 0.0564, 0.9235], ["O", 0.316, 0.508, 0.9107], ["O", 0.5396, 0.5407, 0.8067], ["O", 0.4952, 0.8537, 0.7878], ["Zn", 0.2084, 0.1441, 0.7662], ["Zn", 0.9862, 0.0145, 0.7137], ["O", 0.5035, 0.1624, 0.6965], ["O", 0.5094, 0.4514, 0.7497], ["O", 0.8048, 0.1135, 0.8032], ["O", 0.1627, 0.6689, 0.9158], ["Zn", 0.6858, 0.9557, 0.7739], ["Zn", 0.7848, 0.7995, 0.8929], ["Zr", 0.6825, 0.6805, 0.6708], ["O", 0.1623, 0.3348, 0.6397], ["O", 0.5072, 0.5121, 0.6414], ["Zn", 0.1102, 0.455, 0.7964], ["O", 0.329, 0.5663, 0.8452], ["Zr", 0.6823, 0.1589, 0.7196], ["O", 0.7861, 0.0989, 0.746], ["Zn", 0.9682, 0.7566, 0.7139], ["Zn", 0.8282, 0.4758, 0.7574], ["O", 0.3457, 0.6867, 0.9587], ["Zr", 0.6895, 0.0116, 0.9379], ["Zr", 0.5407, 0.9922, 0.875], ["O", 0.2414, 0.8759, 0.7538], ["O", 0.613, 0.6384, 0.9092], ["Zr", 0.5014, 0.3385, 0.7159], ["O", 0.6827, 0.8374, 0.6427], ["O", 0.1539, 0.7994, 0.6406], ["O", 0.5161, 0.6826, 0.6868], ["O", 0.3507, 0.6811, 0.6414], ["O", 0.9416, 0.3913, 0.8992], ["O", 0.0081, 0.5158, 0.9583], ["O", 0.8361, 0.6578, 0.9603], ["Zr", 0.4411, 0.5318, 0.8766], ["O", 0.5573, 0.1755, 0.7959], ["O", 0.0314, 0.076, 0.7519], ["Zr", 0.4991, 0.7148, 0.8192], ["O", 0.2063, 0.0711, 0.8615], ["O", 0.6557, 0.3233, 0.6408], ["O", 0.1349, 0.951, 0.7009], ["O", 0.1696, 0.3696, 0.9612], ["O", 0.008, 0.1566, 0.6859], ["O", 0.9467, 0.73, 0.8105], ["Zr", 0.5205, 0.3672, 0.7849], ["Zr", 0.8555, 0.9929, 0.8305], ["O", 0.5037, 0.0181, 0.7422], ["O", 0.8205, 0.1592, 0.9622], ["Zr", 0.7413, 0.6347, 0.8259], ["O", 0.5023, 0.9893, 0.9596], ["O", 0.874, 0.8317, 0.8541], ["O", 0.1855, 0.6427, 0.8013], ["O", 0.3622, 0.1668, 0.7427], ["O", 0.8292, 0.3174, 0.6886], ["O", 0.3698, 0.9876, 0.9006], ["O", 0.8111, 0.6409, 0.6415], ["Zn", 0.8496, 0.0122, 0.6591], ["O", 0.009, 0.1807, 0.8525], ["Zr", 0.9986, 0.693, 0.9314], ["Zr", 0.6581, 0.4966, 0.9371], ["Zr", 0.494, 0.8422, 0.6685], ["O", 0.1221, 0.7441, 0.8593], ["O", 0.9191, 0.3862, 0.7808], ["Zr", 0.7402, 0.3714, 0.8824], ["Zr", 0.1059, 0.4566, 0.928], ["Zn", 0.3462, 0.5089, 0.6676], ["O", 0.9906, 0.8531, 0.9112], ["Zn", 0.175, 0.6736, 0.6688], ["O", 0.5115, 0.8582, 0.9103], ["O", 0.9726, 0.4685, 0.6404], ["O", 0.7263, 0.4563, 0.7986], ["O", 0.3268, 0.2313, 0.8], ["O", 0.5586, 0.3506, 0.9047]]}, "definitions": "The barrier for holes is the channel's valence edge less the insulator's, and that for electrons is the insulator's conduction edge less the channel's. By our own rule, the glass's valence edge passes over one filled level for every 20 anions, which in oxides usually puts it 0.2 to 0.7 eV under the highest, and with nitrogen can put it further. Its conduction edge passes over up to as many empty levels that are spread over fewer than ten atoms.", "run_times": ["r²SCAN and HSE06 on the channel's crystal (4 atoms): 11 s on 16 vCPUs (Intel Xeon).", "melt, quench and vibrations of the glass with PET-MAD, 6 runs (109 atoms): 2,096 to 2,521 s each on 4 vCPUs (AMD EPYC).", "r²SCAN relaxation of the glass in the DFT code, 6 runs (109 atoms): 171 to 1,187 s each on 16 vCPUs (AMD EPYC, Intel Xeon).", "levels of the glass in the DFT code, once with HSE06 and twice with dielectric-dependent PBE0, 6 runs (109 atoms): 314 to 492 s each on 16 vCPUs (AMD EPYC, Intel Xeon).", "melt and quench of the insulator on the channel with PET-MAD, 10 runs (294 atoms): 824 to 2,091 s each on 16 vCPUs (AMD EPYC, Intel Xeon).", "r²SCAN relaxation of the stack in the DFT code, 10 runs (384 atoms): 339 to 1,074 s each on 16 vCPUs (AMD EPYC, Intel Xeon)."]}